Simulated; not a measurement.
{"formula": "Ag2CdSnS4", "space_group": "Pmn2_1", "property": "phonon spectrum", "method": {"name": "harmonic phonons by finite displacements in r²SCAN+rVV10", "program": "The DFT code for the forces and phonopy 4.13 for the interpolation, with our own scripts for the force constants and sums", "known_error": "In our tests of r²SCAN on insulators without moments, the highest optical frequency at Γ, without any longitudinal shift, was typically 1.3% from the measured one (91 crystals) and the entropy at 298 K 1.2% (62), with nine in ten within about 6 and 4%, but one soft polar mode was 30% too low."}, "notes": ["The force constants are from frozen waves at 8 distinct wavevectors, on a superlattice that is at least 13 Å across.", "The LO–TO splitting is from Born charges and ε∞ found by perturbation theory with r²SCAN.", "The optical frequencies at Γ are without the shift of the longitudinal modes.", "The sums over the modes are given whether or not the crystal survives to each temperature, and leave out anharmonicity and thermal expansion.", "An instability between the calculated wavevectors could be missed, as could a weak one to a uniform strain.", "The Debye temperature is that of a Debye spectrum with the same mean frequency, and can lie far from the usual one, which rests on the sound waves.", "The dispersion's lines are in the reciprocal axes of the conventional cell, and run from Γ up to the wave that doubles the primitive cell. A point with * is interpolated, which is least sure for the lowest branches, and can make a real mode imaginary. At ζ = 0 the longitudinal modes have their shift for that direction.", "Wavevectors q are in the reciprocal axes of the conventional cell.", "The values leave out spin–orbit coupling.", "The remaining notes are on the crystal's structure and ground state.", "r²SCAN+rVV10 puts Cu's and Ag's filled d levels too high, so such a compound's gap is typically 0.6 to 1.1 eV too narrow, and can close."], "values": {"has_imaginary_modes": false, "highest_frequency_cm-1": 366, "optical_frequencies_at_gamma_cm-1": [24, 31, 32, 34, 41, 43, 44, 45, 56, 58, 64, 65, 66, 69, 95, 106, 118, 120, 123, 125, 131, 187, 192, 216, 227, 228, 234, 236, 242, 246, 248, 252, 256, 262, 263, 267, 273, 330, 333, 334, 335, 342, 347, 347, 352], "highest_longitudinal_frequency_at_gamma_cm-1": 366, "frequencies_at_zone_boundary_cm-1": {"q = (0, 1/2, 0)": [22, 23, 26, 32, 33, 33, 36, 36, 39, 40, 56, 60, 61, 62, 64, 68, 75, 86, 106, 115, 124, 124, 125, 129, 190, 195, 221, 221, 226, 234, 240, 241, 248, 250, 252, 257, 262, 264, 266, 273, 330, 333, 334, 334, 345, 347, 348, 366], "q = (0, 0, 1/2)": [24, 24, 31, 31, 33, 33, 36, 36, 37, 37, 49, 49, 57, 57, 61, 61, 93, 93, 120, 120, 121, 121, 126, 126, 191, 191, 226, 226, 232, 232, 242, 242, 250, 250, 256, 256, 261, 261, 268, 268, 331, 331, 334, 334, 346, 346, 356, 356], "q = (0, 1/2, 1/2)": [26, 26, 32, 32, 35, 35, 39, 39, 39, 39, 52, 52, 53, 53, 59, 59, 100, 100, 116, 116, 120, 120, 129, 129, 194, 194, 229, 229, 233, 233, 234, 234, 252, 252, 255, 255, 261, 261, 269, 269, 331, 331, 334, 334, 348, 348, 354, 354], "q = (1/2, 1/2, 0)": [27, 27, 29, 29, 33, 33, 43, 43, 54, 54, 59, 59, 64, 64, 71, 71, 91, 91, 104, 104, 117, 117, 127, 127, 212, 212, 216, 216, 229, 229, 237, 237, 250, 250, 252, 252, 264, 264, 269, 269, 328, 328, 342, 342, 344, 344, 356, 356], "q = (1/2, 0, 1/2)": [27, 27, 32, 32, 38, 38, 41, 41, 43, 43, 53, 53, 64, 64, 68, 68, 100, 100, 109, 109, 121, 121, 123, 123, 212, 212, 221, 221, 234, 234, 236, 236, 243, 243, 256, 256, 265, 265, 269, 269, 328, 328, 339, 339, 346, 346, 356, 356], "q = (1/2, 0, 0)": [28, 28, 31, 31, 36, 36, 40, 40, 46, 46, 58, 58, 64, 64, 72, 72, 83, 83, 108, 108, 118, 118, 126, 126, 210, 210, 222, 222, 226, 226, 238, 238, 244, 244, 255, 255, 268, 268, 271, 271, 329, 329, 340, 340, 346, 346, 356, 356], "q = (1/2, 1/2, 1/2)": [28, 28, 32, 32, 35, 35, 41, 41, 42, 42, 55, 55, 64, 64, 68, 68, 105, 105, 115, 115, 117, 117, 122, 122, 216, 216, 222, 222, 232, 232, 233, 233, 245, 245, 257, 257, 261, 261, 269, 269, 328, 328, 342, 342, 346, 346, 352, 352]}, "dispersion_cm-1": {"(ζ, 0, 0)": {"ζ = 0": [0, 0, 0, 24, 31, 32, 34, 41, 43, 44, 45, 56, 59, 64, 65, 66, 69, 95, 106, 118, 120, 125, 126, 131, 187, 204, 216, 227, 228, 234, 236, 246, 247, 248, 256, 260, 262, 263, 267, 273, 333, 334, 335, 342, 347, 347, 352, 352], "ζ = 1/4*": [15, 15, 30, 30, 35, 39, 41, 41, 42, 48, 49, 58, 59, 63, 65, 66, 71, 95, 105, 116, 118, 122, 125, 129, 195, 210, 217, 226, 226, 232, 235, 243, 245, 247, 254, 257, 266, 266, 268, 273, 330, 331, 339, 341, 346, 347, 353, 355], "ζ = 1/2": [28, 28, 31, 31, 36, 36, 40, 40, 46, 46, 58, 58, 64, 64, 72, 72, 83, 83, 108, 108, 118, 118, 126, 126, 210, 210, 222, 222, 226, 226, 238, 238, 244, 244, 255, 255, 268, 268, 271, 271, 329, 329, 340, 340, 346, 346, 356, 356]}, "(0, ζ, 0)": {"ζ = 0": [0, 0, 0, 24, 31, 32, 34, 41, 43, 44, 45, 56, 59, 64, 65, 66, 69, 96, 108, 118, 120, 123, 125, 131, 187, 192, 216, 227, 228, 236, 236, 243, 247, 252, 254, 256, 263, 266, 273, 275, 330, 333, 334, 336, 342, 347, 347, 366], "ζ = 1/4*": [15, 17, 24, 31, 36, 37, 37, 38, 41, 42, 45, 57, 57, 62, 63, 67, 69, 93, 107, 118, 120, 124, 125, 130, 189, 193, 218, 223, 230, 234, 235, 246, 248, 248, 253, 257, 263, 265, 270, 274, 330, 333, 334, 334, 344, 347, 347, 366], "ζ = 1/2": [22, 23, 26, 32, 33, 33, 36, 36, 39, 40, 56, 60, 61, 62, 64, 68, 75, 86, 106, 115, 124, 124, 125, 129, 190, 195, 221, 221, 226, 234, 240, 241, 248, 250, 252, 257, 262, 264, 266, 273, 330, 333, 334, 334, 345, 347, 348, 366]}, "(0, 0, ζ)": {"ζ = 0": [0, 0, 0, 24, 31, 32, 34, 41, 43, 44, 45, 56, 59, 64, 65, 66, 69, 95, 106, 118, 121, 123, 126, 131, 187, 192, 227, 228, 228, 234, 236, 243, 248, 252, 256, 256, 262, 264, 267, 275, 330, 333, 334, 335, 342, 347, 352, 365], "ζ = 1/4*": [16, 17, 25, 32, 33, 35, 37, 39, 41, 44, 49, 50, 57, 60, 62, 63, 66, 99, 112, 122, 122, 124, 125, 126, 189, 192, 227, 227, 229, 234, 237, 245, 249, 251, 254, 257, 262, 263, 267, 272, 330, 333, 333, 334, 344, 347, 353, 362], "ζ = 1/2": [24, 24, 31, 31, 33, 33, 36, 36, 37, 37, 49, 49, 57, 57, 61, 61, 93, 93, 120, 120, 121, 121, 126, 126, 191, 191, 226, 226, 232, 232, 242, 242, 250, 250, 256, 256, 261, 261, 268, 268, 331, 331, 334, 334, 346, 346, 356, 356]}}, "density_of_states": {"bin_width_cm-1": 20, "percent_of_modes": [1, 15, 12, 7, 3, 6, 7, 0, 0, 2, 3, 11, 10, 8, 0, 0, 7, 9, 1]}, "mean_frequency_cm-1": 171, "mean_frequency_by_element_cm-1": {"Ag": 69, "Cd": 94, "Sn": 143, "S": 248}, "debye_temperature_of_the_mean_frequency_K": 328, "widest_gap_cm-1": 56, "branch_groups": [{"branches": 24, "range_cm-1": [0, 131], "kinetic_energy_percent": {"Ag": 46, "Cd": 22, "Sn": 19, "S": 12}}, {"branches": 16, "range_cm-1": [187, 275], "kinetic_energy_percent": {"S": 89}}, {"branches": 8, "range_cm-1": [328, 366], "kinetic_energy_percent": {"S": 85, "Sn": 15}}], "zero_point_energy_meV_per_atom": 31.8, "vibrational_free_energy_meV_per_atom": {"50 K": 30, "100 K": 23, "200 K": -1, "298 K": -36, "600 K": -185, "1000 K": -443}, "vibrational_entropy_J_per_K_mol_atoms": {"50 K": 8.2, "100 K": 16.8, "200 K": 29.6, "298 K": 38.5, "600 K": 55.2, "1000 K": 67.8}, "isochoric_heat_capacity_J_per_K_mol_atoms": {"50 K": 9.5, "100 K": 15.5, "200 K": 21.2, "298 K": 23.1, "600 K": 24.5, "1000 K": 24.8}, "isochoric_specific_heat_at_298_K_J_per_g_K": 0.321, "mean_on_site_force_constant_N_per_m": {"Ag": 49, "Cd": 91, "Sn": 224, "S": 129}, "rms_displacement_along_one_axis_at_298_K_Å": {"Ag": 0.2, "Cd": 0.155, "Sn": 0.121, "S": 0.144}, "rms_displacement_along_one_axis_at_0_K_Å": {"Ag": 0.058, "Cd": 0.05, "Sn": 0.041, "S": 0.056}, "rms_displacement_by_axis_at_298_K_Å": {"Ag": {"a": 0.219, "b": 0.194, "c": 0.186}, "Cd": {"a": 0.146, "b": 0.162, "c": 0.157}, "Sn": {"a": 0.118, "b": 0.124, "c": 0.121}, "S": {"a": 0.151, "b": 0.14, "c": 0.141}}}, "measured": ["Measured on Ag2CdSnS4 (phase not stated): standard entropy 294.4 J/(mol K) (298 K)."], "structure": {"cell": {"a": 7.993, "b": 7.169, "c": 6.752}, "sites": [["Ag", "4b", 0.2461, 0.1727, 0], ["Cd", "2a", 0, 0.3463, 0.4821], ["Sn", "2a", 0, 0.6691, 0.9857], ["S", "2a", 0, 0.3555, 0.8596], ["S", "2a", 0, 0.6725, 0.3424], ["S", "4b", 0.2433, 0.838, 0.8715]], "relaxed_in": "r²SCAN+rVV10", "starting_structure": "a calculated one from the Open Quantum Materials Database"}, "ground_state": {"method": "r²SCAN+rVV10", "program": "dft", "energy_above_hull_meV_per_atom": 8, "magnetic_order": "none"}, "notes_on_the_results": {"notes": ["The zone's boundary is listed only where a wave doubles the cell. The softest mode there has 48% of its kinetic energy on Ag, 18% on S, 17% on Sn and 16% on Cd, and moves the atoms mostly along a. Ag moves furthest."]}, "run_times": {"this_property": ["r²SCAN+rVV10 single point, 119 runs: from 20 s (16 atoms, 192 k-points) to 4.0 min (32 atoms, 96 k-points) on 16 vCPUs, summing to 3.4 h.", "r²SCAN DFPT permittivity and Born charges with their ground state (16 atoms, 96 k-points, further k-points of its own for the field's response): 2.0 min on 16 vCPUs (AMD EPYC).", "phonopy, phonon spectrum and thermal properties from given force constants (16 atoms): 4 s on 4 vCPUs (AMD EPYC).", "phonopy, phonon density of states from given force constants (16 atoms): 3 s on 4 vCPUs (AMD EPYC).", "phonopy, phonon dispersion from given force constants (16 atoms): 3 s on 4 vCPUs (AMD EPYC).", "Together these used 55 vCPU-hours."]}}